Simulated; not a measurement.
{"series": "on several surfaces: first AlMe₂(OiPr) monomer binds at X–H and loses Me as CH₄; and in this step an H atom takes the grafted group's Me, as CH₄", "what_changes": "the surface", "about": "These values are gathered from the members' own records, and the series may have further members that aren't given here. A pair of members is compared in the methods that have both. The methods disagree on it if two put it in opposite orders, each by more than any stated margin, and it's otherwise too close to tell if one is within that margin. Signs are counted likewise. A percentage is null where the mean size is within the margin. Agreement between methods doesn't show that they're right.", "quantities": [{"quantity": "the barrier from the lowest earlier minimum on the surface to the saddle, in eV", "methods_and_checks": ["Plane-wave PAW DFT on slabs in the DFT code, with no zero-point terms. A learned potential proposed the structures, r²SCAN+rVV10 converged them, and any other method is a single point on those. This sort of step hasn't been checked against measurements. Where 17 of our saddles' energies from the gas were set against experiments, mostly for small molecules on silicon and metals, r²SCAN+rVV10 was off by 0.38 eV on average (70% of their mean size), and too low in 16. On the same structures the error was 0.30 eV (55%) in rev-vdW-DF2, 0.28 eV (51%) in RPBE. RPBE has no dispersion term, so can put a state that dispersion binds, as it does a large adsorbed molecule, far too high. The methods' agreement is therefore also counted without it."], "members": [{"member": "AlN(10-10), with one NH₂ on each top Al and one H on each top N", "r²SCAN+rVV10": 0.9, "rev-vdW-DF2": 0.82, "RPBE": 0.84}, {"member": "α-cristobalite SiO₂(101) with 4.9 single silanols per nm²", "r²SCAN+rVV10": 0.72, "HSE06-D3(BJ)": 0.81, "rev-vdW-DF2": 0.6, "RPBE": 0.73}]}, {"quantity": "the largest rise on the whole way from the reactants to the products, any desorption included, in eV", "methods_and_checks": ["Plane-wave PAW DFT on slabs in the DFT code, with no zero-point terms. A learned potential proposed the structures, r²SCAN+rVV10 converged them, and any other method is a single point on those. This sort of step hasn't been checked against measurements. Where 17 of our saddles' energies from the gas were set against experiments, mostly for small molecules on silicon and metals, r²SCAN+rVV10 was off by 0.38 eV on average (70% of their mean size), and too low in 16. On the same structures the error was 0.30 eV (55%) in rev-vdW-DF2, 0.28 eV (51%) in RPBE. RPBE has no dispersion term, so can put a state that dispersion binds, as it does a large adsorbed molecule, far too high. The methods' agreement is therefore also counted without it."], "members": [{"member": "AlN(10-10), with one NH₂ on each top Al and one H on each top N", "r²SCAN+rVV10": 0.9, "rev-vdW-DF2": 0.82, "RPBE": 0.84}, {"member": "α-cristobalite SiO₂(101) with 4.9 single silanols per nm²", "r²SCAN+rVV10": 0.72, "HSE06-D3(BJ)": 0.84, "rev-vdW-DF2": 0.6, "RPBE": 0.83, "ωB97M-V": 1.06}]}, {"quantity": "the saddle's energy from the gas, in eV", "methods_and_checks": ["Plane-wave PAW DFT on slabs in the DFT code, with no zero-point terms. A learned potential proposed the structures, r²SCAN+rVV10 converged them, and any other method is a single point on those. This sort of step hasn't been checked against measurements. Where 17 of our saddles' energies from the gas were set against experiments, mostly for small molecules on silicon and metals, r²SCAN+rVV10 was off by 0.38 eV on average (70% of their mean size), and too low in 16. On the same structures the error was 0.30 eV (55%) in rev-vdW-DF2, 0.28 eV (51%) in RPBE. RPBE has no dispersion term, so can put a state that dispersion binds, as it does a large adsorbed molecule, far too high. The methods' agreement is therefore also counted without it."], "members": [{"member": "AlN(10-10), with one NH₂ on each top Al and one H on each top N", "r²SCAN+rVV10": 0.64, "HSE06-D3(BJ)": 0.82, "rev-vdW-DF2": 0.5, "RPBE": 0.8}, {"member": "α-cristobalite SiO₂(101) with 4.9 single silanols per nm²", "r²SCAN+rVV10": 0.66, "HSE06-D3(BJ)": 0.84, "rev-vdW-DF2": 0.55, "RPBE": 0.83, "ωB97M-V": 1.06}], "agreement": {"margin": 0.03, "all methods but RPBE": {"on_each_member's_sign": {"agree": 2, "disagree": 0}, "on_each_pair's_order": {"agree": 0, "disagree": 0, "too_close_to_tell": 1}}, "all methods": {"on_each_member's_sign": {"agree": 2, "disagree": 0}, "on_each_pair's_order": {"agree": 0, "disagree": 0, "too_close_to_tell": 1}}, "HSE06-D3(BJ) against r²SCAN+rVV10": {"on_each_member's_sign": {"agree": 2, "disagree": 0}, "on_each_pair's_order": {"agree": 0, "disagree": 0, "too_close_to_tell": 1}, "mean_difference": 0.18, "mean_absolute_difference_as_percent_of_the_mean_size": 27.7, "mean_absolute_difference_in_changes_between_members_as_percent_of_their_mean_size": null}, "rev-vdW-DF2 against r²SCAN+rVV10": {"on_each_member's_sign": {"agree": 2, "disagree": 0}, "on_each_pair's_order": {"agree": 0, "disagree": 0, "too_close_to_tell": 1}, "mean_difference": -0.125, "mean_absolute_difference_as_percent_of_the_mean_size": 19.2, "mean_absolute_difference_in_changes_between_members_as_percent_of_their_mean_size": null}, "RPBE against r²SCAN+rVV10": {"on_each_member's_sign": {"agree": 2, "disagree": 0}, "on_each_pair's_order": {"agree": 0, "disagree": 0, "too_close_to_tell": 1}, "mean_difference": 0.165, "mean_absolute_difference_as_percent_of_the_mean_size": 25.4, "mean_absolute_difference_in_changes_between_members_as_percent_of_their_mean_size": null}}}, {"quantity": "the adsorption energy, in eV", "methods_and_checks": ["Plane-wave PAW DFT on slabs in the DFT code, with no zero-point terms. A learned potential proposed the structures, r²SCAN+rVV10 converged them, and any other method is a single point on those. This sort of step hasn't been checked against measurements. Where 17 of our saddles' energies from the gas were set against experiments, mostly for small molecules on silicon and metals, r²SCAN+rVV10 was off by 0.38 eV on average (70% of their mean size), and too low in 16. On the same structures the error was 0.30 eV (55%) in rev-vdW-DF2, 0.28 eV (51%) in RPBE. RPBE has no dispersion term, so can put a state that dispersion binds, as it does a large adsorbed molecule, far too high. The methods' agreement is therefore also counted without it."], "members": [{"member": "AlN(10-10), with one NH₂ on each top Al and one H on each top N", "r²SCAN+rVV10": -0.26, "HSE06-D3(BJ)": -0.12, "rev-vdW-DF2": -0.33, "RPBE": -0.04}, {"member": "α-cristobalite SiO₂(101) with 4.9 single silanols per nm²", "r²SCAN+rVV10": -0.05, "HSE06-D3(BJ)": 0.03, "rev-vdW-DF2": -0.05, "RPBE": 0.1, "ωB97M-V": 0.12}], "agreement": {"margin": 0.03, "all methods but RPBE": {"on_each_member's_sign": {"agree": 1, "disagree": 1}, "on_each_pair's_order": {"agree": 1, "disagree": 0}}, "all methods": {"on_each_member's_sign": {"agree": 1, "disagree": 1}, "on_each_pair's_order": {"agree": 1, "disagree": 0}}, "HSE06-D3(BJ) against r²SCAN+rVV10": {"on_each_member's_sign": {"agree": 1, "disagree": 0, "too_close_to_tell": 1}, "on_each_pair's_order": {"agree": 1, "disagree": 0}, "mean_difference": 0.11, "mean_absolute_difference_as_percent_of_the_mean_size": 71.0, "mean_absolute_difference_in_changes_between_members_as_percent_of_their_mean_size": 28.6}, "rev-vdW-DF2 against r²SCAN+rVV10": {"on_each_member's_sign": {"agree": 2, "disagree": 0}, "on_each_pair's_order": {"agree": 1, "disagree": 0}, "mean_difference": -0.035, "mean_absolute_difference_as_percent_of_the_mean_size": 22.6, "mean_absolute_difference_in_changes_between_members_as_percent_of_their_mean_size": 33.3}, "RPBE against r²SCAN+rVV10": {"on_each_member's_sign": {"agree": 1, "disagree": 1}, "on_each_pair's_order": {"agree": 1, "disagree": 0}, "mean_difference": 0.185, "mean_absolute_difference_as_percent_of_the_mean_size": 119.4, "mean_absolute_difference_in_changes_between_members_as_percent_of_their_mean_size": 33.3}}}, {"quantity": "the reaction energy, in eV", "methods_and_checks": ["Plane-wave PAW DFT on slabs in the DFT code, with no zero-point terms. A learned potential proposed the structures, r²SCAN+rVV10 converged them, and any other method is a single point on those. This sort of step hasn't been checked against measurements. Where 17 of our saddles' energies from the gas were set against experiments, mostly for small molecules on silicon and metals, r²SCAN+rVV10 was off by 0.38 eV on average (70% of their mean size), and too low in 16. On the same structures the error was 0.30 eV (55%) in rev-vdW-DF2, 0.28 eV (51%) in RPBE. RPBE has no dispersion term, so can put a state that dispersion binds, as it does a large adsorbed molecule, far too high. The methods' agreement is therefore also counted without it."], "members": [{"member": "AlN(10-10), with one NH₂ on each top Al and one H on each top N", "r²SCAN+rVV10": -1.25, "HSE06-D3(BJ)": -1.12, "rev-vdW-DF2": -1.4, "RPBE": -1.77}, {"member": "α-cristobalite SiO₂(101) with 4.9 single silanols per nm²", "r²SCAN+rVV10": -0.89, "HSE06-D3(BJ)": -0.8, "rev-vdW-DF2": -1.03, "RPBE": -1.13, "ωB97M-V": -0.66}], "agreement": {"margin": 0.03, "all methods but RPBE": {"on_each_member's_sign": {"agree": 2, "disagree": 0}, "on_each_pair's_order": {"agree": 1, "disagree": 0}}, "all methods": {"on_each_member's_sign": {"agree": 2, "disagree": 0}, "on_each_pair's_order": {"agree": 1, "disagree": 0}}, "HSE06-D3(BJ) against r²SCAN+rVV10": {"on_each_member's_sign": {"agree": 2, "disagree": 0}, "on_each_pair's_order": {"agree": 1, "disagree": 0}, "mean_difference": 0.11, "mean_absolute_difference_as_percent_of_the_mean_size": 10.3, "mean_absolute_difference_in_changes_between_members_as_percent_of_their_mean_size": 11.1}, "rev-vdW-DF2 against r²SCAN+rVV10": {"on_each_member's_sign": {"agree": 2, "disagree": 0}, "on_each_pair's_order": {"agree": 1, "disagree": 0}, "mean_difference": -0.145, "mean_absolute_difference_as_percent_of_the_mean_size": 13.6, "mean_absolute_difference_in_changes_between_members_as_percent_of_their_mean_size": 2.8}, "RPBE against r²SCAN+rVV10": {"on_each_member's_sign": {"agree": 2, "disagree": 0}, "on_each_pair's_order": {"agree": 1, "disagree": 0}, "mean_difference": -0.38, "mean_absolute_difference_as_percent_of_the_mean_size": 35.5, "mean_absolute_difference_in_changes_between_members_as_percent_of_their_mean_size": 77.8}}}]}